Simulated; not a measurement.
{"formula": "SrLaGa3O7", "space_group": "Cmm2", "property": "spin–orbit splittings at the band edges", "method": {"name": "r²SCAN with spin–orbit coupling", "program": "dft", "known_error": "In our tests on 11 semiconductors with no atom heavier than tellurium, r²SCAN's split-off energies were typically 5% under the measured ones (in Carrier and Wei, arXiv:cond-mat/0403409), while its gaps are usually too narrow, and its spin splittings have had only one test against measurement (Sakano et al., arXiv:1205.3005)."}, "notes": ["The bands, and so the gap, were made self-consistent with spin–orbit coupling, with no atom moved.", "The remaining notes are on the crystal's structure and ground state.", "The gap in r²SCAN is typically 20 to 30% too narrow, by our tests."], "values": {"r²SCAN_gap_without_the_coupling_eV": 3.98, "r²SCAN_gap_with_the_coupling_eV": 3.98, "valence_top_at": "Γ", "conduction_bottom_at": "Γ", "valence_spin_splitting_meV": 0, "valence_spin_splitting_coefficient_α_eV_Å": "under 0.05", "conduction_spin_splitting_meV": 0, "conduction_spin_splitting_coefficient_α_eV_Å": "under 0.05"}, "structure": {"cell": {"a": 11.395, "b": 11.372, "c": 5.336}, "sites": [["Sr", "4e", 0, 0.1616, 0], ["La", "4d", 0.3364, 0, 0.0173], ["Ga", "4c", 0.25, 0.25, 0.51], ["Ga", "4d", 0.144, 0, 0.4751], ["Ga", "4e", 0, 0.3565, 0.5426], ["O", "2a", 0, 0, 0.3273], ["O", "2b", 0, 0.5, 0.7067], ["O", "4d", 0.1485, 0, 0.8119], ["O", "4e", 0, 0.3683, 0.205], ["O", "8f", 0.1264, 0.2918, 0.7114], ["O", "8f", 0.2158, 0.1241, 0.305]], "relaxed_in": "r²SCAN", "starting_structure": "a calculated one from the Alexandria database"}, "ground_state": {"method": "r²SCAN", "program": "dft", "energy_above_hull_meV_per_atom": 0, "magnetic_order": "none"}, "notes_on_the_results": {"notes": ["Without the coupling, neither edge is a threefold level that lies clear of the other bands, so no split-off energy is given.", "Spins at the valence edge: the band's two branches lie within 1 meV of each other. Near Γ they have no splitting that is linear in k, or one with a coefficient under 0.05 eV Å. The fit gives about 0.037, which is too small to be resolved here.", "Spins at the conduction edge: the band's two branches lie within 1 meV of each other. Near Γ they have no splitting that is linear in k, or one with a coefficient under 0.05 eV Å."]}, "run_times": {"this_property": ["r²SCAN+SOC single point with band energies (24 atoms, 24 k-points, with a search for the band edges over many further k-points): 78 s on 16 vCPUs (AMD EPYC)."]}}